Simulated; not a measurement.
{"series": "Ions by the loss of X from Se(OEt)X, in the gas", "what_changes": "the ligand X", "about": "These values are gathered from the members' own records, and the series may have further members that aren't given here. A pair of members is compared in the methods that have both. The methods disagree on it if two put it in opposite orders, each by more than any stated margin, and it's otherwise too close to tell if one is within that margin. Signs are counted likewise. A percentage is null where the mean size is within the margin. Agreement between methods doesn't show that they're right.", "quantities": [{"quantity": "the threshold at 0 K of dissociative attachment, with the electron on what is lost, in eV", "methods_and_checks": ["A threshold is the least energy that an electron has to bring for the parts at rest, with no barrier or resonance calculated, and a negative one means that the step gives out energy. Single points in PySCF, in a triple-zeta basis with diffuse functions (quadruple zeta for CCSD(T)), on ωB97X-D3(BJ) structures, with a shared spin–orbit shift and, unless the value is vertical, zero-point energy. A member may never have been made. Each ion has the lowest form that any start reached. Other isomers weren't searched for, and may lie lower. Thresholds of attachment aren't checked against measurements."], "members": [{"member": "e⁻ + SeH(OEt) → Se(OEt) + H⁻ (X = H)", "ωB97M-V": 2.16, "PBE0-D3(BJ)": 2.29, "r²SCAN-D4": 2.21, "B2GP-PLYP-D3(BJ)": 2.35, "CCSD(T)": 2.26}, {"member": "e⁻ + SeCl(OEt) → Se(OEt) + Cl⁻ (X = Cl)", "ωB97M-V": -0.94, "PBE0-D3(BJ)": -0.83, "r²SCAN-D4": -0.88, "B2GP-PLYP-D3(BJ)": -0.93, "CCSD(T)": -0.89}, {"member": "e⁻ + Se(OH)(OEt) → Se(OEt) + OH⁻ (X = OH, hydroxo)", "ωB97M-V": 1.14, "PBE0-D3(BJ)": 1.21, "r²SCAN-D4": 1.16, "B2GP-PLYP-D3(BJ)": 1.07, "CCSD(T)": 1.13}, {"member": "e⁻ + Se(OEt)2 → Se(OEt) + OEt⁻ (X = OEt, ethoxo)", "ωB97M-V": 0.79, "PBE0-D3(BJ)": 0.79, "r²SCAN-D4": 0.72, "B2GP-PLYP-D3(BJ)": 0.79, "CCSD(T)": 0.86}], "agreement": {"margin": 0.05, "all methods": {"on_each_member's_sign": {"agree": 4, "disagree": 0}, "on_each_pair's_order": {"agree": 6, "disagree": 0}}, "PBE0-D3(BJ) against ωB97M-V": {"on_each_member's_sign": {"agree": 4, "disagree": 0}, "on_each_pair's_order": {"agree": 6, "disagree": 0}, "mean_difference": 0.0775, "mean_absolute_difference_as_percent_of_the_mean_size": 6.2, "mean_absolute_difference_in_changes_between_members_as_percent_of_their_mean_size": 4.5}, "r²SCAN-D4 against ωB97M-V": {"on_each_member's_sign": {"agree": 4, "disagree": 0}, "on_each_pair's_order": {"agree": 6, "disagree": 0}, "mean_difference": 0.015, "mean_absolute_difference_as_percent_of_the_mean_size": 4.0, "mean_absolute_difference_in_changes_between_members_as_percent_of_their_mean_size": 4.4}, "B2GP-PLYP-D3(BJ) against ωB97M-V": {"on_each_member's_sign": {"agree": 4, "disagree": 0}, "on_each_pair's_order": {"agree": 6, "disagree": 0}, "mean_difference": 0.0325, "mean_absolute_difference_as_percent_of_the_mean_size": 5.4, "mean_absolute_difference_in_changes_between_members_as_percent_of_their_mean_size": 8.2}, "CCSD(T) against ωB97M-V": {"on_each_member's_sign": {"agree": 4, "disagree": 0}, "on_each_pair's_order": {"agree": 6, "disagree": 0}, "mean_difference": 0.0525, "mean_absolute_difference_as_percent_of_the_mean_size": 4.6, "mean_absolute_difference_in_changes_between_members_as_percent_of_their_mean_size": 3.6}}}, {"quantity": "the threshold at 0 K of dissociative ionisation, in eV", "methods_and_checks": ["A threshold is the least energy that an electron has to bring for the parts at rest, with no barrier or resonance calculated, and a negative one means that the step gives out energy. Single points in PySCF, in a triple-zeta basis with diffuse functions (quadruple zeta for CCSD(T)), on ωB97X-D3(BJ) structures, with a shared spin–orbit shift and, unless the value is vertical, zero-point energy. A member may never have been made. Each ion has the lowest form that any start reached. Other isomers weren't searched for, and may lie lower. The check that follows covers only the members that are marked as within it. On 16 measured thresholds of dissociative ionisation (of halomethanes, three hydrides and three carbonyls), ωB97M-V is off by a mean of 0.25 eV (2.1%), which passes the limit of 3% that was set beforehand, as do its trends."], "members": [{"member": "e⁻ + SeH(OEt) → Se(OEt)⁺ + H + 2 e⁻ (X = H)", "ωB97M-V": 11.48, "PBE0-D3(BJ)": 11.36, "r²SCAN-D4": 11.33, "B2GP-PLYP-D3(BJ)": 11.33, "CCSD(T)": 11.55}, {"member": "e⁻ + SeCl(OEt) → Se(OEt)⁺ + Cl + 2 e⁻ (X = Cl)", "ωB97M-V": 11.2, "PBE0-D3(BJ)": 11.18, "r²SCAN-D4": 11.14, "B2GP-PLYP-D3(BJ)": 11.05, "CCSD(T)": 11.21}, {"member": "e⁻ + Se(OH)(OEt) → Se(OEt)⁺ + OH + 2 e⁻ (X = OH, hydroxo)", "ωB97M-V": 11.4, "PBE0-D3(BJ)": 11.28, "r²SCAN-D4": 11.22, "B2GP-PLYP-D3(BJ)": 11.27, "CCSD(T)": 11.48}, {"member": "e⁻ + Se(OEt)2 → Se(OEt)⁺ + OEt + 2 e⁻ (X = OEt, ethoxo)", "note": "OEt keeps 1 imaginary mode, of up to 64i cm⁻¹, which pushing the atoms that way didn't remove.", "ωB97M-V": 10.89, "PBE0-D3(BJ)": 10.74, "r²SCAN-D4": 10.66, "B2GP-PLYP-D3(BJ)": 10.87, "CCSD(T)": 11.08}], "agreement": {"margin": 0.05, "all methods": {"on_each_member's_sign": {"agree": 4, "disagree": 0}, "on_each_pair's_order": {"agree": 6, "disagree": 0}}, "PBE0-D3(BJ) against ωB97M-V": {"on_each_member's_sign": {"agree": 4, "disagree": 0}, "on_each_pair's_order": {"agree": 6, "disagree": 0}, "mean_difference": -0.103, "mean_absolute_difference_as_percent_of_the_mean_size": 0.9, "mean_absolute_difference_in_changes_between_members_as_percent_of_their_mean_size": 19.8}, "r²SCAN-D4 against ωB97M-V": {"on_each_member's_sign": {"agree": 4, "disagree": 0}, "on_each_pair's_order": {"agree": 6, "disagree": 0}, "mean_difference": -0.155, "mean_absolute_difference_as_percent_of_the_mean_size": 1.4, "mean_absolute_difference_in_changes_between_members_as_percent_of_their_mean_size": 27.4}, "B2GP-PLYP-D3(BJ) against ωB97M-V": {"on_each_member's_sign": {"agree": 4, "disagree": 0}, "on_each_pair's_order": {"agree": 6, "disagree": 0}, "mean_difference": -0.113, "mean_absolute_difference_as_percent_of_the_mean_size": 1.0, "mean_absolute_difference_in_changes_between_members_as_percent_of_their_mean_size": 20.8}, "CCSD(T) against ωB97M-V": {"on_each_member's_sign": {"agree": 4, "disagree": 0}, "on_each_pair's_order": {"agree": 6, "disagree": 0}, "mean_difference": 0.0875, "mean_absolute_difference_as_percent_of_the_mean_size": 0.8, "mean_absolute_difference_in_changes_between_members_as_percent_of_their_mean_size": 27.9}}}, {"quantity": "the threshold at 0 K of dissociative attachment, with the electron on what remains, in eV", "methods_and_checks": ["A threshold is the least energy that an electron has to bring for the parts at rest, with no barrier or resonance calculated, and a negative one means that the step gives out energy. Single points in PySCF, in a triple-zeta basis with diffuse functions (quadruple zeta for CCSD(T)), on ωB97X-D3(BJ) structures, with a shared spin–orbit shift and, unless the value is vertical, zero-point energy. A member may never have been made. Each ion has the lowest form that any start reached. Other isomers weren't searched for, and may lie lower. Thresholds of attachment aren't checked against measurements."], "members": [{"member": "e⁻ + SeH(OEt) → Se(OEt)⁻ + H (X = H)", "ωB97M-V": 1.11, "PBE0-D3(BJ)": 1.11, "r²SCAN-D4": 1.13, "B2GP-PLYP-D3(BJ)": 1.08, "CCSD(T)": 1.11}, {"member": "e⁻ + SeCl(OEt) → Se(OEt)⁻ + Cl (X = Cl)", "ωB97M-V": 0.83, "PBE0-D3(BJ)": 0.93, "r²SCAN-D4": 0.94, "B2GP-PLYP-D3(BJ)": 0.8, "CCSD(T)": 0.76}, {"member": "e⁻ + Se(OH)(OEt) → Se(OEt)⁻ + OH (X = OH, hydroxo)", "ωB97M-V": 1.02, "PBE0-D3(BJ)": 1.03, "r²SCAN-D4": 1.02, "B2GP-PLYP-D3(BJ)": 1.02, "CCSD(T)": 1.03}, {"member": "e⁻ + Se(OEt)2 → Se(OEt)⁻ + OEt (X = OEt, ethoxo)", "note": "OEt keeps 1 imaginary mode, of up to 64i cm⁻¹, which pushing the atoms that way didn't remove.", "ωB97M-V": 0.52, "PBE0-D3(BJ)": 0.49, "r²SCAN-D4": 0.46, "B2GP-PLYP-D3(BJ)": 0.62, "CCSD(T)": 0.64}], "agreement": {"margin": 0.05, "all methods": {"on_each_member's_sign": {"agree": 4, "disagree": 0}, "on_each_pair's_order": {"agree": 6, "disagree": 0}}, "PBE0-D3(BJ) against ωB97M-V": {"on_each_member's_sign": {"agree": 4, "disagree": 0}, "on_each_pair's_order": {"agree": 6, "disagree": 0}, "mean_difference": 0.02, "mean_absolute_difference_as_percent_of_the_mean_size": 4.0, "mean_absolute_difference_in_changes_between_members_as_percent_of_their_mean_size": 20.4}, "r²SCAN-D4 against ωB97M-V": {"on_each_member's_sign": {"agree": 4, "disagree": 0}, "on_each_pair's_order": {"agree": 6, "disagree": 0}, "mean_difference": 0.0175, "mean_absolute_difference_as_percent_of_the_mean_size": 5.5, "mean_absolute_difference_in_changes_between_members_as_percent_of_their_mean_size": 27.0}, "B2GP-PLYP-D3(BJ) against ωB97M-V": {"on_each_member's_sign": {"agree": 4, "disagree": 0}, "on_each_pair's_order": {"agree": 6, "disagree": 0}, "mean_difference": 0.01, "mean_absolute_difference_as_percent_of_the_mean_size": 4.6, "mean_absolute_difference_in_changes_between_members_as_percent_of_their_mean_size": 21.4}, "CCSD(T) against ωB97M-V": {"on_each_member's_sign": {"agree": 4, "disagree": 0}, "on_each_pair's_order": {"agree": 6, "disagree": 0}, "mean_difference": 0.015, "mean_absolute_difference_as_percent_of_the_mean_size": 5.7, "mean_absolute_difference_in_changes_between_members_as_percent_of_their_mean_size": 29.6}}}]}